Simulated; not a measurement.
{"formula": "InAs", "space_group": "F-43m", "property": "sound speeds, the Debye temperature, and rough estimates of the thermal conductivity", "method": {"name": "Christoffel's equation for sound, starting from the crystal as relaxed in PBE", "program": "dft", "run_in": "PBE", "by_quantity": ["Debye temperature, longitudinal speed of sound, transverse speed of sound: PBE, from the elastic constants"], "in_general": "The elastic constants, from strained cells in the ground state's own method, give the speeds and the Debye temperature. Cahill's model gives the conductivity of a glass, and Slack's formula a rough one for the crystal, with no scattering calculated and the anharmonicity guessed from Poisson's ratio. In our test on 51 measured crystals, with r²SCAN's elastic constants, Slack's was typically off by a factor of 2.6, either way. The ground state's own program gives the stresses. Our own scripts fit the elastic constants to them, and apply the published formulas."}, "caution": "Some of these results are doubtful; see the notes after them.", "structure": {"cell": {"a": 6.186}, "sites": [["In", "4a", 0, 0, 0], ["As", "4c", 0.25, 0.25, 0.25]], "relaxed_in": "PBE", "starting_structure": "a measured one from the Crystallography Open Database"}, "values": {"longitudinal_sound_speed_of_a_polycrystal_in_km/s": 3.93, "shear_sound_speed_of_a_polycrystal_in_km/s": 2.18, "Debye_mean_of_the_sound_speeds_in_km/s": 2.41, "highest_sound_speed_in_any_direction_in_km/s": 4.18, "lowest_sound_speed_in_any_direction_in_km/s": 1.77, "acoustic_impedance_of_a_polycrystal_in_MRayl": 20.9, "Debye_temperature_from_the_elastic_constants_in_K": 232, "least_lattice_thermal_conductivity_at_300_K_by_Cahill's_model_in_W/(m_K)": 0.46, "lattice_thermal_conductivity_at_300_K_by_Slack's_formula_in_W/(m_K)": null}, "notes_on_the_results": {"notes": ["Sound, from the elastic constants by the DFT code's PBE: in a polycrystal 3.93 km/s lengthwise and 2.18 in shear, from a bulk modulus of 48.4 GPa, a shear modulus of 25.3 GPa and a density of 5.32 g/cm³. Its acoustic impedance is 20.9 MRayl.", "The three waves' speeds in km/s are 3.64, 2.51 and 2.51 along a. Over all directions they range from 1.77 to 4.18.", "Debye temperature: 232 K, from a mean speed of 2.41 km/s, which is over the single crystal's directions and weights the slowest waves most.", "Cahill's model gives 0.46 W/(m K) at 300 K for the conductivity that its lattice would have as a glass, which is roughly the least that it could have.", "In PBE it is a metal, whose electrons carry and scatter heat, so Slack's estimate is left out.", "The constants are rough, as a strained cell's electrons converged only loosely."], "on_the_method": {"caveats": ["The constants are rough, as a strained cell's electrons converged only loosely."]}}, "run_times": {"this_calculation": ["PBE relaxation in a fixed cell for the elastic constants, 2 runs (2 atoms, 19×19×19 k-mesh, 3 steps): 19 to 37 s each on 16 vCPUs (Intel Xeon).", "PBE relaxation in a fixed cell for the elastic constants, with its SCF unconverged, 2 runs (2 atoms, 19×19×19 k-mesh, 2 steps): 59 s to 3.1 min each on 16 vCPUs (Intel Xeon).", "Together these used 81 vCPU-minutes."]}}